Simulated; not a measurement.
{"material": "amorphous SiO₂/largely crystalline HfO₂ with an oxide layer of 75% Al and 25% B", "family": "dipole layers between amorphous silica and largely crystalline hafnia", "design": {"dopant": "Al", "codopant": "B", "share": 25}, "added_cations_1e14_per_cm2": {"Al": 5.44, "B": 1.81}, "method": "Learned potentials made this structure. NEP89 quenched the two films, and PET-MAD relaxed them, and then, with every mass set to 25 u, melted the middle of the stack at 5000 K, held it at 3200 K for 4.5 ps, cooled it to 1400 K in 9 ps and then to 100 K, and relaxed it. r²SCAN at 500 eV (PAW, Γ point, dipole correction) then relaxed it for up to 12 steps, towards 0.12 eV/Å. Atoms tagged 0 stayed where the potentials put them, and those tagged 2 moved as one body. The undoped stacks' and crystalline oxides' values were calculated beforehand in the DFT code, with the same PAW files. A threshold shift is the vacuum step of a blank, which is the same stack with a layer of HfO₂, less this stack's.", "check_against_measurements": "This method missed its check: for six elements, differences between mean shifts were 0.32 V off, where 0.25 was allowed and predicting no change gives 0.44. That supports a large change's direction, and not its size. The other quantities are unchecked. Measured with Al alone, in other stacks: +40 mV for each 10¹⁴/cm² (Suarez-Segovia et al., IEEE Electron Device Letters), and +0.12 V for 0.56 nm of its oxide (Zheng et al., IEEE Transactions on Electron Devices, 2022). No measured shift was compared for B.", "limits": "There is no silicon channel, gate metal or fixed charge, and the layer was put at the interface by hand. The potentials have no explicit long-range electrostatics. PET-MAD's energies favour large dipoles more than r²SCAN's do, so it probably exaggerates differences between layers. The slab's free faces can set its gap. The melt's height is fixed by an assumed volume for each oxide, which the added thickness mostly repeats.", "note": "This is one small glass. Its step scatters from glass to glass by 0.6 to 1.2 V, depending on the layer, so only the mean of many is a prediction. A state's shares are as the DFT code divides it among the atoms, and another division would give other shares.", "zero_of_the_shifts": "The blank only adds HfO₂ to HfO₂, which should shift nothing, yet its vacuum step lies 0.26 ± 0.05 V from that of the stack with no layer, for an unknown cause. So the zero of these shifts is unsure by about that much, and those from the blank were mostly more negative than the measured ones.", "threshold_shift_of_all_cells_V": {"mean": 0.13, "standard_error": 0.077, "cells": 128, "mean_from_the_stack_with_no_layer": 0.394}, "r2SCAN": {"vacuum_step_hafnia_less_silica_eV": -0.689, "slab_gap_eV": 3.911, "highest_filled_state_shares": {"Si": 0.0, "O": 0.96, "Hf": 0.04, "Al": 0.0, "B": 0.0}, "lowest_empty_state_shares": {"Si": 0.01, "O": 0.44, "Hf": 0.51, "Al": 0.03, "B": 0.0}, "threshold_shift_V": -0.912, "largest_force_left_eV_per_angstrom": 0.072, "dopants": {"Al": {"effective_coordination_number": 4.08, "oxygen_bond_angstrom": 1.78, "share_of_its_oxygens_on_Si": 0.43, "share_of_its_oxygens_on_Hf": 0.71}, "B": {"effective_coordination_number": 2.9, "oxygen_bond_angstrom": 1.374, "share_of_its_oxygens_on_Si": 0.33, "share_of_its_oxygens_on_Hf": 0.67}}, "Si_O_Si_bridges": 40, "oxygens_on_one_Si": 16, "O_O_bonds": 0}, "structure_from_the_learned_potentials": {"cell_angstrom": [10.5, 10.5, 29.0], "elements": "Si Si Si Si O Si O O O O O O O O Si O Si O O O O Si Si O Si O Si Si O Si O Si O O Si O O Si Si O Si O O O Si O Si O O O O O O O O Si O O O Si O O O O O O Si O O O Si O O O O Hf Hf Hf O O Hf O Hf O Hf O O Hf O O Hf Hf O O Hf Hf O O Hf Hf O O O O Hf O O Hf O Hf O O Hf O O O O O O O Hf O O O O Hf Hf O O O O O Hf Hf O O O O O O O O Hf Hf Al Al B O O O Al B Al O O O O O O O O O Al Al", "tags": "10110101010010101001100110010000001010010001110011011111001011010101111012222222211112211112212111111122111221212121221211121121221112221212222211111111111111111111", "positions_angstrom": [[4.613, 9.378, 15.242], [0.029, 0.477, 6.479], [4.139, 1.214, 11.226], [1.332, 1.045, 10.102], [0.359, 4.674, 5.84], [9.189, 2.476, 11.252], [9.82, 3.483, 7.862], [8.273, 1.29, 11.81], [0.684, 6.24, 8.05], [9.62, 9.714, 12.662], [0.181, 1.954, 5.828], [3.672, 9.9, 8.132], [0.243, 7.409, 10.343], [10.15, 7.222, 5.851], [4.428, 3.958, 9.724], [7.643, 7.976, 5.929], [10.353, 6.087, 9.42], [6.54, 6.491, 7.727], [8.519, 3.264, 5.559], [4.663, 10.387, 10.445], [8.878, 0.175, 17.652], [5.299, 6.483, 8.739], [2.772, 0.63, 7.53], [4.675, 1.257, 12.713], [8.409, 10.17, 11.729], [7.267, 3.893, 7.782], [9.726, 9.904, 9.0], [1.83, 4.744, 11.1], [4.418, 3.445, 8.231], [9.18, 8.419, 6.356], [9.658, 9.838, 5.68], [4.358, 3.107, 6.66], [4.987, 6.878, 5.648], [2.139, 1.494, 8.758], [9.225, 1.733, 17.173], [1.559, 10.446, 6.688], [5.975, 6.422, 14.865], [0.732, 6.16, 6.42], [6.57, 6.749, 6.139], [5.112, 7.967, 9.4], [3.713, 6.039, 6.311], [9.44, 8.628, 7.975], [3.912, 6.239, 7.915], [4.664, 2.634, 10.612], [4.031, 9.164, 9.582], [2.02, 6.224, 11.845], [8.556, 4.02, 8.736], [9.779, 0.637, 7.924], [7.004, 9.45, 12.137], [0.447, 4.128, 14.45], [2.232, 6.563, 5.918], [0.113, 1.964, 10.641], [5.44, 5.253, 9.818], [9.78, 6.024, 13.426], [8.348, 3.211, 10.097], [9.452, 4.481, 13.776], [7.074, 5.351, 5.488], [8.817, 5.601, 9.059], [9.493, 3.446, 12.514], [9.993, 3.36, 6.251], [0.423, 4.843, 10.311], [2.493, 1.018, 11.231], [3.708, 4.437, 5.963], [0.659, 10.078, 9.798], [3.584, 1.677, 6.571], [2.354, 7.392, 17.974], [7.146, 3.866, 6.157], [2.977, 4.573, 10.024], [2.758, 8.468, 10.407], [8.595, 9.861, 10.13], [1.582, 7.734, 11.253], [5.812, 2.971, 5.927], [0.797, 10.414, 19.828], [0.709, 6.664, 23.459], [7.713, 6.663, 23.452], [4.212, 0.044, 21.981], [5.961, 2.709, 23.082], [7.712, 0.046, 21.983], [5.962, 4.18, 21.689], [9.464, 6.708, 21.496], [9.461, 2.709, 23.088], [3.773, 0.27, 15.07], [6.896, 7.641, 19.704], [3.929, 5.228, 19.664], [1.849, 0.916, 15.852], [5.963, 6.707, 21.496], [9.462, 4.18, 21.698], [1.155, 6.354, 14.099], [2.289, 10.19, 17.432], [2.729, 2.605, 14.651], [7.553, 9.971, 16.119], [7.712, 5.294, 21.978], [7.708, 3.857, 23.509], [0.61, 5.506, 19.726], [0.712, 5.296, 21.984], [7.384, 6.342, 16.242], [1.733, 4.698, 17.371], [8.167, 8.162, 15.951], [4.155, 6.808, 18.427], [2.096, 4.346, 19.289], [2.995, 2.21, 17.26], [6.268, 2.535, 19.335], [2.458, 1.46, 21.499], [2.461, 9.432, 21.698], [7.557, 3.983, 18.658], [4.977, 8.194, 19.488], [8.966, 7.556, 19.058], [0.71, 0.047, 21.984], [5.964, 1.457, 21.498], [9.585, 9.466, 19.2], [2.458, 6.711, 21.5], [6.753, 4.283, 16.915], [4.212, 5.295, 21.98], [5.322, 9.079, 13.799], [4.213, 6.661, 23.454], [8.11, 4.299, 14.644], [9.461, 9.431, 21.692], [4.212, 3.854, 23.507], [4.436, 0.947, 19.822], [5.962, 9.429, 21.692], [3.145, 3.964, 16.221], [6.344, 6.922, 17.849], [0.84, 6.99, 15.873], [0.711, 1.414, 23.459], [7.958, 1.819, 16.096], [0.006, 6.552, 18.0], [2.462, 2.708, 23.084], [9.078, 2.777, 18.367], [7.71, 9.105, 23.509], [0.708, 9.106, 23.51], [1.463, 2.553, 19.377], [2.956, 5.478, 14.583], [2.446, 0.933, 19.081], [2.46, 7.959, 23.086], [4.212, 9.104, 23.508], [0.712, 3.857, 23.512], [7.65, 9.597, 19.874], [7.712, 1.414, 23.458], [0.151, 8.584, 17.721], [4.211, 1.412, 23.453], [2.462, 4.181, 21.695], [9.461, 1.46, 21.502], [5.962, 7.957, 23.082], [9.461, 7.958, 23.082], [1.293, 2.794, 13.55], [4.31, 6.446, 15.235], [5.574, 1.692, 20.086], [7.496, 5.5, 19.89], [5.335, 2.882, 15.113], [9.004, 5.514, 17.294], [6.988, 3.224, 15.529], [6.501, 9.658, 13.381], [0.587, 9.844, 13.552], [1.902, 3.619, 12.191], [3.646, 8.101, 15.574], [0.165, 1.735, 16.487], [4.291, 5.51, 16.768], [1.127, 9.563, 15.239], [7.203, 10.449, 14.256], [5.662, 9.629, 16.454], [1.348, 8.329, 12.79], [0.952, 1.085, 13.761], [1.643, 8.547, 16.727], [4.329, 1.781, 14.275]]}, "structure_after_r2SCAN": {"cell_angstrom": [10.5, 10.5, 29.0], "elements": "Si Si Si Si O Si O O O O O O O O Si O Si O O O O Si Si O Si O Si Si O Si O Si O O Si O O Si Si O Si O O O Si O Si O O O O O O O O Si O O O Si O O O O O O Si O O O Si O O O O Hf Hf Hf O O Hf O Hf O Hf O O Hf O O Hf Hf O O Hf Hf O O Hf Hf O O O O Hf O O Hf O Hf O O Hf O O O O O O O Hf O O O O Hf Hf O O O O O Hf Hf O O O O O O O O Hf Hf Al Al B O O O Al B Al O O O O O O O O O Al Al", "tags": "10110101010010101001100110010000001010010001110011011111001011010101111012222222211112211112212111111122111221212121221211121121221112221212222211111111111111111111", "positions_angstrom": [[4.599, 9.367, 15.223], [0.029, 0.477, 6.479], [4.139, 1.212, 11.224], [1.329, 1.039, 10.098], [0.359, 4.674, 5.84], [9.185, 2.464, 11.243], [9.82, 3.483, 7.862], [8.277, 1.274, 11.806], [0.684, 6.24, 8.05], [9.621, 9.684, 12.653], [0.181, 1.954, 5.828], [3.672, 9.9, 8.132], [0.248, 7.404, 10.339], [10.15, 7.222, 5.851], [4.432, 3.957, 9.724], [7.643, 7.976, 5.929], [10.354, 6.082, 9.422], [6.54, 6.491, 7.727], [8.519, 3.264, 5.559], [4.663, 10.385, 10.441], [8.871, 0.169, 17.639], [5.299, 6.483, 8.739], [2.772, 0.63, 7.53], [4.666, 1.249, 12.713], [8.409, 10.153, 11.73], [7.267, 3.893, 7.782], [9.726, 9.904, 9.0], [1.83, 4.737, 11.096], [4.418, 3.445, 8.231], [9.18, 8.419, 6.356], [9.658, 9.838, 5.68], [4.358, 3.107, 6.66], [4.987, 6.878, 5.648], [2.139, 1.494, 8.758], [9.206, 1.724, 17.162], [1.559, 10.446, 6.688], [5.957, 6.393, 14.844], [0.732, 6.16, 6.42], [6.57, 6.749, 6.139], [5.119, 7.971, 9.389], [3.713, 6.039, 6.311], [9.44, 8.628, 7.975], [3.912, 6.239, 7.915], [4.668, 2.629, 10.606], [4.035, 9.162, 9.58], [2.022, 6.219, 11.831], [8.556, 4.02, 8.736], [9.779, 0.637, 7.924], [7.001, 9.439, 12.127], [0.433, 4.104, 14.442], [2.232, 6.563, 5.918], [0.104, 1.952, 10.621], [5.446, 5.249, 9.812], [9.772, 6.005, 13.419], [8.342, 3.201, 10.089], [9.443, 4.461, 13.765], [7.074, 5.351, 5.488], [8.817, 5.601, 9.059], [9.494, 3.437, 12.494], [9.993, 3.36, 6.251], [0.428, 4.834, 10.298], [2.494, 1.013, 11.221], [3.708, 4.437, 5.963], [0.668, 10.069, 9.782], [3.584, 1.677, 6.571], [2.34, 7.379, 17.945], [7.146, 3.866, 6.157], [2.98, 4.567, 10.024], [2.765, 8.455, 10.392], [8.6, 9.856, 10.127], [1.59, 7.73, 11.246], [5.812, 2.971, 5.927], [0.76, 10.421, 19.811], [0.665, 6.683, 23.442], [7.668, 6.683, 23.435], [4.168, 0.064, 21.964], [5.917, 2.729, 23.065], [7.667, 0.066, 21.966], [5.917, 4.199, 21.672], [9.42, 6.728, 21.479], [9.416, 2.728, 23.072], [3.762, 0.259, 15.054], [6.866, 7.638, 19.681], [3.9, 5.238, 19.65], [1.835, 0.906, 15.844], [5.918, 6.727, 21.479], [9.418, 4.199, 21.681], [1.142, 6.34, 14.096], [2.259, 10.18, 17.415], [2.714, 2.596, 14.637], [7.536, 9.98, 16.113], [7.668, 5.314, 21.962], [7.663, 3.876, 23.492], [0.565, 5.514, 19.707], [0.668, 5.316, 21.968], [7.366, 6.349, 16.215], [1.722, 4.677, 17.364], [8.151, 8.176, 15.93], [4.14, 6.801, 18.4], [2.06, 4.364, 19.291], [2.979, 2.179, 17.232], [6.247, 2.531, 19.316], [2.414, 1.48, 21.482], [2.416, 9.452, 21.681], [7.536, 3.987, 18.636], [4.955, 8.19, 19.458], [8.931, 7.55, 19.032], [0.665, 0.066, 21.968], [5.919, 1.476, 21.482], [9.554, 9.455, 19.197], [2.414, 6.73, 21.484], [6.734, 4.282, 16.896], [4.167, 5.315, 21.963], [5.312, 9.07, 13.78], [4.169, 6.681, 23.438], [8.101, 4.277, 14.626], [9.416, 9.451, 21.676], [4.168, 3.874, 23.49], [4.402, 0.961, 19.802], [5.918, 9.448, 21.675], [3.136, 3.945, 16.219], [6.324, 6.905, 17.818], [0.82, 6.982, 15.858], [0.667, 1.434, 23.443], [7.943, 1.812, 16.083], [-0.024, 6.556, 17.988], [2.417, 2.728, 23.068], [9.046, 2.767, 18.355], [7.666, 9.125, 23.492], [0.664, 9.126, 23.493], [1.456, 2.561, 19.339], [2.933, 5.46, 14.566], [2.409, 0.929, 19.075], [2.416, 7.978, 23.069], [4.168, 9.123, 23.492], [0.667, 3.876, 23.495], [7.614, 9.594, 19.846], [7.667, 1.433, 23.442], [0.139, 8.584, 17.728], [4.166, 1.432, 23.437], [2.417, 4.201, 21.679], [9.417, 1.479, 21.485], [5.918, 7.977, 23.065], [9.416, 7.977, 23.065], [1.284, 2.781, 13.543], [4.294, 6.421, 15.212], [5.539, 1.7, 20.073], [7.45, 5.495, 19.87], [5.324, 2.871, 15.103], [8.982, 5.515, 17.265], [6.974, 3.222, 15.518], [6.49, 9.647, 13.372], [0.585, 9.832, 13.547], [1.894, 3.609, 12.185], [3.644, 8.081, 15.548], [0.143, 1.728, 16.464], [4.272, 5.493, 16.745], [1.115, 9.546, 15.226], [7.192, 10.442, 14.245], [5.65, 9.618, 16.433], [1.358, 8.338, 12.768], [0.944, 1.07, 13.738], [1.618, 8.542, 16.725], [4.313, 1.772, 14.276]]}, "run_times": ["melt and quench of 2 cells with the learned potential PET-MAD, 64 runs (164 atoms): 2,180 to 7,327 s each on 4 vCPUs (AMD EPYC, Intel Xeon).", "r²SCAN relaxation, 128 runs (164 atoms): 112 to 1,046 s each on 16 vCPUs (AMD EPYC, Intel Xeon).", "HSE06 single point, 4 runs (164 atoms): 366 to 703 s each on 16 vCPUs (AMD EPYC)."]}